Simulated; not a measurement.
{"formula": "Mo2FeB2", "space_group": "P4/mbm", "property": "surface energy and work function", "of": {"face": "(1 0 0)", "terminations": ["Fe, with B at 0.64 Å beneath it as cut", "B, with Mo at 0.38 Å beneath it as cut"]}, "method": {"name": "r²SCAN on a slab", "program": "dft", "known_error": "In our r²SCAN tests on four faces of Fe and Ni, work functions were 0.25 to 1.0 eV too low, and Fe's mean surface energy matched measurement; other magnets' are untested."}, "notes": ["The slab was started in the crystal's magnetic order, and no other was tried at the face.", "The surface stress is rough: in our test on one face of a metal, it went from 0.8 to 1.9 N/m with the mesh and the thickness.", "The moments are sizes, for each element's outermost atoms, however deep those lie. Each is within a sphere whose radius is about 0.4 of its atom's shortest bond, so a change in that bond at the face changes the value by that alone.", "The slab's two sides differ, so its energy and stress are their means, and any pair of numbers is in the order of the terminations.", "The slab is bare and stoichiometric. A learned potential (PET-OMat) chose its cut and starting positions, from which r²SCAN relaxed it, with its middle held. A reconstruction may have been missed, and no other thickness was tried.", "The remaining notes are on the crystal's structure and ground state.", "r²SCAN can give a metal moments that are too large, or that the real one lacks, and can choose the wrong order."], "caution": "The crystal's structure or ground state is in some doubt; see the notes after the results.", "values": {"mean_surface_energy_J_per_m2": 3.3, "work_function_eV": [4.21, 4.55], "mean_tensile_surface_stress_averaged_over_directions_N_per_m": 2.6, "outer_atoms_move_out_from_slab_middle_A": [{"Fe": -0.06}, {"B": -0.23}], "moment_within_spheres_of_topmost_atoms_μB": [{"Fe": 3.02}, {"Fe": 2.31}], "their_moment_within_spheres_in_the_crystal_μB": [{"Fe": 2.55}, {"Fe": 2.55}]}, "structure": {"cell": {"a": 5.797, "c": 3.13}, "sites": [["Mo", "4g", 0.1775, 0.6775, 0], ["Fe", "2b", 0, 0, 0.5], ["B", "4h", 0.3889, 0.8889, 0.5]], "relaxed_in": "r²SCAN", "starting_structure": "a calculated one from the Materials Project", "slab": {"atoms": 40, "thickness_A": 11.6, "surface_cell": {"a": 5.8, "b": 6.26, "gamma": 90.0}}}, "ground_state": {"method": "r²SCAN", "program": "dft", "energy_above_hull_meV_per_atom": 0, "magnetic_order": "antiferromagnetic"}, "notes_on_the_results": {"notes": ["The cut breaks 22.0 Mo–B (2.32 Å), 22.0 Mo–Fe (2.65 Å), 16.5 Mo–Mo (2.91 to 3.02 Å), 11.0 Fe–B (2.34 Å) and 5.5 B–B (1.82 Å) bonds per nm², for the two new faces together.", "Another cut of this face gives 3.3 J/m².", "The remaining notes are on the crystal's structure and ground state.", "Learned potentials relaxed some other structures of this formula and put them higher, and DFT didn't calculate them, so one may still be lower."]}, "run_times": {"this_property": ["The learned potential PET-OMat, first guess at the structure, which DFT may not use (20 atoms): 10 s on 4 vCPUs (Intel Xeon).", "The learned potential PET-OMat, screening and relaxations of candidate slabs, 4 runs: from 34 s (at most 96 atoms, 1 face) to 2.1 min (at most 140 atoms, 5 faces) on 16 vCPUs, summing to 5.9 min.", "r²SCAN relaxation in a fixed cell, 5 runs (spin-polarised, cell with vacuum): from 2.2 min (60 atoms, 30 k-points, 5 steps) to 5.2 min (80 atoms, 24 k-points, 6 steps) on 16 vCPUs (AMD EPYC), summing to 17 min.", "r²SCAN single point, 9 runs (spin-polarised): from 51 s (20 atoms, 1,008 k-points) to 4.2 min (60 atoms, 70 k-points, cell with vacuum) on 16 vCPUs (AMD EPYC), summing to 19 min.", "Together these used 11 vCPU-hours.", "These runs were for 5 cuts of its faces together."]}}